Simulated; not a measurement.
{"formula": "SrY2O4", "space_group": "Pnma", "property": "pair of antisites", "of": {"defect": "Sr and Y on each other's sites", "charge": 0}, "method": {"name": "r²SCAN supercell, relaxed in a fixed cell", "program": "dft", "known_error": "It wasn't checked against measurement; in seven tests a larger cell changed it by up to 0.34 eV, and may change it by more where the two atoms aren't neighbours or leave their sites."}, "notes": ["Two nearby atoms of unlike elements, from among Sr and Y, were exchanged in a supercell of 84 atoms that repeats every 10.1 Å, and all atoms were relaxed in the fixed cell.", "Only the neutral defect was calculated, though in a crystal with a gap a charged one may cost less.", "An element's sites are numbered in the order in which the structure lists them.", "The remaining notes are on the crystal's structure and ground state.", "The gap in r²SCAN is typically 20 to 30% too narrow, by our tests."], "values": {"energy_to_exchange_two_nearby_atoms_eV": 1.43}, "structure": {"cell": {"a": 10.072, "b": 3.409, "c": 11.92}, "sites": [["Sr", "4c", 0.2472, 0.25, 0.1496], ["Y", "4c", 0.0769, 0.25, 0.3879], ["Y", "4c", 0.0771, 0.25, 0.8895], ["O", "4c", 0.075, 0.25, 0.5773], ["O", "4c", 0.2886, 0.25, 0.8249], ["O", "4c", 0.3742, 0.25, 0.5199], ["O", "4c", 0.4853, 0.25, 0.2839]], "relaxed_in": "r²SCAN", "starting_structure": "a measured one from the Crystallography Open Database"}, "ground_state": {"method": "r²SCAN", "program": "dft", "energy_above_hull_meV_per_atom": 0, "magnetic_order": "none"}, "notes_on_the_results": {"notes": ["The cheapest pair is Sr–Y1 (3.32 Å), whose exchange takes 1.43 eV.", "The mean distance to the atoms that were nearest to each site goes from 2.69 to 2.56 Å with Y on Sr's site (8 O, which end at 2.32 to 3.13 Å) and from 2.29 to 2.47 Å with Sr on Y1's site (6 O). The only distance that shortens by 0.4 Å or more, to under 3.6 Å, is O–Y, from 2.76 to 2.32 Å.", "The crystal's gap in r²SCAN is 4.29 eV, and the swap leaves no level deep in it, and no free electrons or holes.", "A learned potential (PET-OMat) gave DFT its first guesses, and found no other low minimum by pushing the atoms around this pair, leaving aside any in which it goes back. Also relaxed: Sr–Y1 (3.35 Å), 0.03 eV higher; Sr–Y2 (3.71 Å), 0.25 eV higher; Sr–Y2 (3.77 Å), 0.39 eV higher; Sr–Y2 (3.54 Å), 0.41 eV higher."]}, "run_times": {"this_property": ["The learned potential PET-OMat, relaxations of a supercell with an antisite pair (84 atoms, 5 defect positions): 42 s on 16 vCPUs (AMD EPYC).", "r²SCAN relaxation in a fixed cell, 7 runs (84 atoms, 4 k-points): from 18 s (4 steps) to 33 s (5 steps) on 16 vCPUs (AMD EPYC), summing to 3.0 min.", "r²SCAN single point, 15 runs: from 9 s (28 atoms, 81 k-points) to 56 s (84 atoms, 3×3×3 k-mesh) on 16 vCPUs (AMD EPYC), summing to 7.8 min.", "r²SCAN single point (28 atoms, 12 k-points): 10 s on 4 vCPUs (AMD EPYC).", "Together these used 3.1 vCPU-hours.", "Its runs, timed or not, include those on the perfect crystal."]}}